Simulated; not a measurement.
{"formula": "MoMnCo21B6", "space_group": "F-43m", "property": "plasma frequency and Fermi velocity", "method": {"name": "r²SCAN", "program": "The DFT code and BoltzTraP2 26.3.1", "known_error": "In our tests on 28 metals, its plasma frequencies missed the measured ones by 13% in the median and were mostly too high, most of all in the magnets Fe and FeSn, at 1.7 and 2.6 times the measured."}, "notes": ["BoltzTraP2 interpolated the bands from 1240 irreducible k-points. The sums over the Fermi surface are at 300 K, without spin–orbit coupling. The plasma frequency is Drude's, unscreened. All electrons are taken to have one mean free path λ, which isn't calculated. Correlations that make electrons heavier are left out.", "These are the figures of the magnetic order that is given, and can change much with that order.", "The remaining notes are on the crystal's structure and ground state.", "r²SCAN puts the magnetic metals Cr, Fe and Co too low in energy beside many of their compounds, so one that has been made can seem unstable, most of all where that element is among its competing phases.", "r²SCAN can give a metal moments that are too large, or that the real one lacks, and can choose the wrong order."], "structure": {"cell": {"a": 10.41}, "sites": [["Mo", "4a", 0, 0, 0], ["Mn", "4b", 0.5, 0.5, 0.5], ["Co", "4c", 0.25, 0.25, 0.25], ["Co", "16e", 0.6331, 0.6331, 0.6331], ["Co", "16e", 0.869, 0.869, 0.869], ["Co", "48h", 0.0788, 0.0788, 0.2499], ["B", "24g", 0.5262, 0.25, 0.25]], "relaxed_in": "r²SCAN", "starting_structure": "a calculated one from the Materials Project"}, "values": {"plasma_frequency_eV": 1.77, "rms_fermi_velocity_1e5_m_per_s": 1.38, "resistivity_times_mean_free_path_1e-16_ohm_m2": 25.6, "spin_polarisation_of_current_percent": 4}, "ground_state": {"method": "r²SCAN", "program": "dft", "energy_above_hull_meV_per_atom": 35, "magnetic_order": "ferromagnetic"}, "notes_on_the_results": {"notes": ["The mean plasma frequency is 1.28 eV for the majority spin and 1.23 eV for the minority spin, which add in squares. In these sums the two spins have 0.14 and 0.47 states per eV and atom, with root-mean-square velocities of 2.05 and 1.09 × 10⁵ m/s. With one relaxation time, the current's spin polarisation is 4%, in favour of the majority spin."]}, "run_times": {"this_property": ["r²SCAN single point with band energies, 25 runs (29 atoms, 7×7×7 k-mesh, spin-polarised): from 68 s (bands at 20 k-points) to 6.6 min (bands at 177 k-points) on 16 vCPUs, summing to 78 min.", "BoltzTraP2, band interpolation and Boltzmann transport, 6 runs (29 atoms): from 9 s (34 bands, 35 irreducible k-points) to 61 s (34 bands, 1,240 irreducible k-points) on 4 vCPUs, summing to 2.2 min.", "Together these used 21 vCPU-hours."]}}